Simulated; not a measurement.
{"formula": "ZnThN2", "space_group": "R-3m", "property": "effective masses", "method": {"name": "r²SCAN without spin–orbit coupling or phonons, as the bare bands' conductivity masses, averaged over each edge's carriers at 300 K", "program": "The DFT code and BoltzTraP2 26.3.1", "known_error": "We have no test on the bands of thorium, whose masses depend strongly on the functional."}, "notes": ["A carrier's mass is the harmonic mean over directions.", "The distance to the next band is the least at one k-point, among the states within 0.1 eV of the edge.", "In reality an actinide's 5f bands are much changed by spin–orbit coupling and by correlation, which are left out, so the figures for any edge that is made of them are only a rough guide.", "Coordinates of k are in the reciprocal axes of the conventional cell.", "The remaining notes are on the crystal's structure and ground state.", "The gap in r²SCAN is typically 20 to 30% too narrow, by our tests.", "With spin–orbit coupling a gap in r²SCAN is usually too narrow, so it needn't be nearer the real one than the gap without."], "values": {"electron_mass_mₑ": 0.87, "electron_masses_by_direction_mₑ": {"in the ab plane": 1.1, "along c": 0.62}, "electron_density_of_states_mass_mₑ": 3.0, "effective_density_of_conduction_states_at_300_K_per_cm3": 1.3e+20, "conduction_bottom_at": "near k = (0.36, 0, 1.44)", "distance_to_the_next_conduction_band_eV": 1.44, "hole_mass_mₑ": 0.89, "hole_masses_by_direction_mₑ": {"in the ab plane": 0.83, "along c": 1.0}, "hole_density_of_states_mass_mₑ": 2.1, "effective_density_of_valence_states_at_300_K_per_cm3": 7.7e+19, "valence_top_at": "zone-boundary point k = (0.5, 0, 0.5)", "distance_to_the_next_valence_band_eV": 0.06}, "structure": {"cell": {"a": 3.819, "c": 17.323}, "sites": [["Zn", "3a", 0, 0, 0], ["Th", "3b", 0, 0, 0.5], ["N", "6c", 0, 0, 0.1043]], "relaxed_in": "r²SCAN", "starting_structure": "a calculated one from the Alexandria database"}, "ground_state": {"method": "r²SCAN", "program": "dft", "energy_above_hull_meV_per_atom": 0, "magnetic_order": "none"}, "run_times": {"this_property": ["r²SCAN single point with band energies, 6 runs (4 atoms, 196 k-points): from 4 s (bands at 1 k-point) to 9 s (bands at 320 k-points) on 4 vCPUs (Intel Xeon), summing to 43 s.", "BoltzTraP2, band interpolation and Boltzmann transport (4 atoms, 3 bands, 598 irreducible k-points): 10 s on 4 vCPUs (AMD EPYC).", "Together these used 3.5 vCPU-minutes."]}}